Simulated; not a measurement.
{"formula": "RbAgSrCl4", "space_group": "P2_1/m", "property": "orbital make-up of the electronic states", "method": {"name": "r²SCAN+rVV10, with Löwdin's projections of the states", "program": "our DFT code", "known_error": "In our tests on 61 crystals, our DFT code and VASP agreed within 0.05 eV on a centre and 1 point on a share nine times in ten, but another choice of orbitals often changes a share by 10 to 60% of itself, and typically moves a centre by 0.1 eV, or by 0.3 for an early metal's d and 0.7 for a metal's p."}, "notes": ["Our DFT code projects the states on free atoms' orbitals, made orthogonal by Löwdin's method, and our own script averages over energy, so counts and shares are approximate.", "A shell's centre is the mean energy of the middle 80% of its filled states, over all its element's atoms, and its marks are the means around their 10% and 90% points. Its count includes its share of the bonds, so a formally empty shell has one too.", "Energies are from the valence-band top, and states are counted down to −12 eV, or −17 for Rb 4p and Cl 3p. A shell may have gaps between its marks, so its centre is a mean and needn't be a level. Weight in a distant band can pull a mark far out, and the centre too.", "The shares of the highest filled and the lowest empty state are means over any states that are degenerate with them. Those within 0.3 eV can differ, since a flatter band nearby can outweigh that state.", "The empty d shell of Sr is projected on for the shares, and not for the counts.", "The d shell of Sr is wide enough to take in part of the neighbours' states, so its weight in the filled states can be too high.", "These states are calculated without spin–orbit coupling, which would split Rb 4p.", "The remaining notes are on the crystal's structure and ground state.", "r²SCAN+rVV10 puts Cu's and Ag's filled d levels too high, so such a compound's gap is typically 1 to 2 eV too narrow, and can close."], "caution": "Some of these results are doubtful; see the notes after them.", "values": {"filled_shells": {"Rb 4p": {"electrons_per_atom": 6.0, "centre_eV": -9.65, "lower_mark_eV": -9.7, "upper_mark_eV": -9.6}, "Ag 4d": {"electrons_per_atom": 9.9, "centre_eV": -1.94, "lower_mark_eV": -3.4, "upper_mark_eV": -0.4}, "Cl 3p": {"electrons_per_atom": 5.7, "centre_eV": -2.24, "lower_mark_eV": -3.4, "upper_mark_eV": -0.7}}, "shares_within_0.3_eV_of_the_valence_band_top_percent": {"Cl 3p": 58, "Ag 4d": 40, "Sr 4d": 1, "the rest": 1}, "shares_within_0.3_eV_of_the_conduction_band_bottom_percent": {"Cl 3p": 9, "Sr 4d": 3, "the rest": 87}, "shares_of_the_highest_filled_state_percent": {"Cl 3p": 61, "Ag 4d": 38, "the rest": 1}, "shares_of_the_lowest_empty_state_percent": {"Cl 3p": 7, "Sr 4d": 3, "the rest": 90}}, "structure": {"cell": {"a": 6.993, "b": 6.843, "c": 8.923, "beta": 109.58}, "sites": [["Rb", "2e", 0.2691, 0.25, 0.4471], ["Ag", "2e", 0.7406, 0.25, 0.807], ["Sr", "2e", 0.2692, 0.25, 0.9433], ["Cl", "2e", 0.9449, 0.25, 0.6301], ["Cl", "2e", 0.9652, 0.25, 0.0985], ["Cl", "4f", 0.4705, 0.5126, 0.7839]], "relaxed_in": "r²SCAN+rVV10", "starting_structure": "a calculated one from the Alexandria database"}, "ground_state": {"method": "r²SCAN+rVV10", "program": "our DFT code", "energy_above_hull_meV_per_atom": 73, "magnetic_order": "none"}, "notes_on_the_results": {"notes": ["The highest energy at which Rb 4p holds most of the states is −9.57 eV, and the next band begins 5.65 eV above that.", "The rest of the states lies in shells that aren't named, such as most elements' outer s, or in no orbital, as between the atoms. At the conduction-band bottom it is so large that the named shells are a poor description. Most metals' empty p shells aren't projected on, so their neighbours' counts and shares take in part of that weight."]}, "run_times": {"this_property": ["Our DFT code, r²SCAN+rVV10 single point with density of states, 2 runs (14 atoms, 48 k-points, 504-point k-mesh for the density of states): 56 to 67 s each on 16 vCPUs (Intel Xeon).", "Of these, the runs added for the analysis of the shells (methods run: r²SCAN+rVV10) used 15 vCPU-minutes.", "Of these, the runs added for the analysis of the band edges (methods run: r²SCAN+rVV10) used 18 vCPU-minutes.", "A calculation may also rest on runs that weren't added for it."]}}